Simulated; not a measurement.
{"formula": "RbPaSe2S", "space_group": "P4/mmm", "property": "effective masses", "method": {"name": "r²SCAN+rVV10 without spin–orbit coupling or phonons, as the bare bands' conductivity masses, averaged over each edge's carriers at 300 K", "program": "The DFT code and BoltzTraP2 26.3.1"}, "notes": ["A carrier's mass is the harmonic mean over directions.", "The distance to the next band is the least at one k-point, among the states within 0.1 eV of the edge.", "In reality an actinide's 5f bands are much changed by spin–orbit coupling and by correlation, which are left out, so the figures for any edge that is made of them are only a rough guide.", "The remaining notes are on the crystal's structure and ground state.", "Few compounds of Pa have been made, so a missing competing phase is likelier than usual.", "With spin–orbit coupling a gap in r²SCAN+rVV10 is usually too narrow, so it needn't be nearer the real one than the gap without."], "caution": "Some of these results are doubtful; see the notes after them.", "structure": {"cell": {"a": 5.486, "c": 5.21}, "sites": [["Rb", "1a", 0, 0, 0], ["Pa", "1d", 0.5, 0.5, 0.5], ["Se", "2e", 0, 0.5, 0.5], ["S", "1c", 0.5, 0.5, 0]], "relaxed_in": "r²SCAN+rVV10", "starting_structure": "a calculated one from the Alexandria database"}, "values": {"electron_mass_mₑ": 4.6, "electron_masses_by_direction_mₑ": {"in the ab plane": 5.6, "along c": 3.5}, "electron_density_of_states_mass_mₑ": 6.1, "effective_density_of_conduction_states_at_300_K_per_cm3": 3.8e+20, "conduction_bottom_at": "A", "distance_to_the_next_conduction_band_eV": 0.0, "hole_mass_mₑ": 0.48, "hole_masses_by_direction_mₑ": {"in the ab plane": 0.32, "along c": 23}, "hole_density_of_states_mass_mₑ": 1.1, "effective_density_of_valence_states_at_300_K_per_cm3": 3e+19, "valence_top_at": "A", "distance_to_the_next_valence_band_eV": 0.1}, "ground_state": {"method": "r²SCAN+rVV10", "program": "dft", "energy_above_hull_meV_per_atom": 8, "magnetic_order": "none"}, "notes_on_the_results": {"notes": ["The remaining notes are on the crystal's structure and ground state.", "At its size, the gap in r²SCAN+rVV10 is typically 20 to 40% too narrow, by our tests, and can be under half the real one."], "on_the_method": {"known_error": "We have no test on bands as narrow as its electrons', whose masses depend strongly on the functional, and whose real carriers often hop as small polarons."}}, "run_times": {"this_property": ["r²SCAN+rVV10 single point with band energies (5 atoms, 54 k-points, bands at 45 k-points): 12 s on 4 vCPUs (AMD EPYC).", "r²SCAN+rVV10 single point with band energies, 5 runs (5 atoms, 54 k-points): from 5 s (bands at 216 k-points) to 7 s (bands at 320 k-points) on 16 vCPUs, summing to 30 s.", "BoltzTraP2, band interpolation and Boltzmann transport (5 atoms, 10 bands, 737 irreducible k-points): 23 s on 4 vCPUs (Intel Xeon).", "Together these used 10 vCPU-minutes."]}}